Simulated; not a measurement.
{"formula": "SrHf(PO4)2", "space_group": "C2/c", "property": "electric field gradients and quadrupole couplings", "method": {"name": "r²SCAN", "program": "dft", "known_error": "In our tests on 74 crystals, 83 quadrupole couplings of various elements lay typically 10% from the measured ones, and within 25% four times in five, though small ones can be far off."}, "notes": ["The gradients are for atoms at rest. Vzz is the tensor's principal value of largest size. A coupling is the size of eQVzz/h, for the isotope's tabulated quadrupole moment Q (Stone, IAEA, INDC(NDS)-0833, 2021). A site's number counts its element's sites in the structure's order.", "Spin–orbit coupling is left out, which can move the gradients at and beside Hf. In our tests it moved some heavy elements' by next to nothing, and Bi's in Bi₂Se₃ by over half.", "The remaining notes are on the crystal's structure and ground state.", "The gap in r²SCAN is typically 20 to 30% too narrow, by our tests."], "caution": "The crystal's structure or ground state is in some doubt; see the notes after the results.", "structure": {"cell": {"a": 16.957, "b": 5.293, "c": 8.345, "beta": 117.28}, "sites": [["Sr", "4e", 0, 0.6737, 0.25], ["Hf", "4c", 0.25, 0.25, 0], ["P", "8f", 0.1373, 0.2358, 0.2508], ["O", "8f", 0.0463, 0.2835, 0.0981], ["O", "8f", 0.1403, 0.0198, 0.8451], ["O", "8f", 0.1602, 0.4532, 0.3913], ["O", "8f", 0.2116, 0.2273, 0.1951]], "relaxed_in": "r²SCAN", "starting_structure": "a guess, made by putting other elements into another crystal's structure, and relaxing or resizing it with learned potentials"}, "values": {"sites": {"Sr": {"Vzz_1e21_V_per_m2": -3.19, "asymmetry": 0.73, "isotope": "87Sr", "quadrupole_coupling_size_MHz": 23.5, "highest_NQR_line_MHz": 3.75}, "Hf": {"Vzz_1e21_V_per_m2": -20.0, "asymmetry": 0.39, "isotope": "177Hf", "quadrupole_coupling_size_MHz": 1631, "highest_NQR_line_MHz": 344}, "P": {"Vzz_1e21_V_per_m2": -3.03, "asymmetry": 0.17}, "O1": {"Vzz_1e21_V_per_m2": 7.54, "asymmetry": 0.25, "Vzz_axis": "towards a neighbouring P", "isotope": "17O", "quadrupole_coupling_size_MHz": 4.67, "highest_NQR_line_MHz": 1.38}, "O2": {"Vzz_1e21_V_per_m2": 8.74, "asymmetry": 0.28, "Vzz_axis": "towards a neighbouring P", "isotope": "17O", "quadrupole_coupling_size_MHz": 5.41, "highest_NQR_line_MHz": 1.6}, "O3": {"Vzz_1e21_V_per_m2": 8.83, "asymmetry": 0.15, "Vzz_axis": "towards a neighbouring P", "isotope": "17O", "quadrupole_coupling_size_MHz": 5.47, "highest_NQR_line_MHz": 1.63}, "O4": {"Vzz_1e21_V_per_m2": 9.09, "asymmetry": 0.12, "Vzz_axis": "towards a neighbouring P", "isotope": "17O", "quadrupole_coupling_size_MHz": 5.62, "highest_NQR_line_MHz": 1.68}}}, "ground_state": {"method": "r²SCAN", "program": "dft", "energy_above_hull_meV_per_atom": 4, "magnetic_order": "none"}, "notes_on_the_results": {"notes": ["By Löwdin's projections, O2's p orbital along the axis of Vzz holds 1.55 electrons, and the two across it 1.77 each on average; O3's p orbital along the axis of Vzz holds 1.55 electrons, and the two across it 1.77 each on average; O4's p orbital along the axis of Vzz holds 1.55 electrons, and the two across it 1.77 each on average. These counts move charge from anions to cations, so they compare only between sites with like neighbours, and to about 0.03 electron. In our tests such counts followed large changes of a gradient, but not always those of about 10%.", "The remaining notes are on the crystal's structure and ground state.", "Learned potentials relaxed some other structures of this formula and put them higher, and DFT didn't calculate them, so one may still be lower."]}, "run_times": {"this_property": ["r²SCAN single point with electric field gradients (24 atoms, 120 k-points): 12 s on 16 vCPUs (AMD EPYC).", "r²SCAN single point (24 atoms, 120 k-points): 16 s on 16 vCPUs (AMD EPYC).", "Together these used 7.5 vCPU-minutes."]}}